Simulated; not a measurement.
{"formula": "Lu5Os2O12", "space_group": "C2/m", "property": "relaxed structure and formation energy", "method": {"name": "r²SCAN", "program": "dft", "known_error": "On oxides and halides in our tests, it missed measured formation enthalpies by 0.07 eV per atom and volumes by 1% on average. Its competing phases and elements may have used any of our builds. Put on one zero, their energies agreed within 0.13 meV per atom in nine of ten, but about one magnetic run in fifty ended in another state."}, "notes": ["A learned potential took the relaxation's first steps, and DFT finished it. No distortion of lower symmetry was looked for, except any that an order of spins or orbitals brings, so the crystal may be unstable against one.", "The values with spin–orbit coupling rest on a further run, with no atom moved and the spins started along c. All the others leave it out.", "The hull is built from a list of measured and predicted phases of these elements, in the same method. Most of those were relaxed by a learned potential and then loosely by DFT, which in a few left the potential's cell as it was.", "In our tests the cohesive energies of 22 transition metals missed by 0.4 eV per atom on average, and a compound carries its elements' errors in proportion.", "A label such as Lu1 counts that element's sites, in the structure's order.", "The formation energy is relative to hcp Lu (ferromagnetic in r²SCAN, unlike the real metal; the moments lower that metal by about 25 meV per Lu atom), hcp Os and O₂ molecules.", "Our list of phases has no other structure of this formula, so none was compared.", "Its gap is called direct or indirect in the zone of the magnetic cell, which is twice as large as the crystal's primitive cell and folds its bands.", "The magnetic orders were compared without spin–orbit coupling, which is strong on Os, and can change which is lowest.", "r²SCAN can choose the wrong magnetic order, or give one to a crystal that really has none."], "caution": "Some of these results are doubtful; see the notes after them.", "values": {"formation_energy_eV_per_atom": -2.945, "energy_above_hull_meV_per_atom": 0, "cohesive_energy_eV_per_atom": 6.73, "band_gap_eV": 0.53, "gap_is_direct": false, "least_direct_gap_eV": 0.58, "density_g_per_cm3": 10.14, "volume_Å3_per_atom": 12.48, "magnetic_order": "antiferromagnetic", "kind_of_order_is_decided_in_this_method": true, "net_moment_μB_per_formula_unit": 0.0, "formation_energy_with_spin_orbit_eV_per_atom": -2.943, "band_gap_with_spin_orbit_eV": 0.44, "dimensions_of_bonding": 3, "is_polar": false, "nearest_neighbours_Å": {"Os–O": 1.95, "Lu–O": 2.13}, "neighbours": {"Lu1": "6 O (2 at 2.13 and 4 at 2.26 Å) [LuO₆ octahedron, angles 77 to 103°]", "Lu2 and Lu3": "7 O at 2.19 to 2.43 Å", "Os": "6 O (2 at 1.95, 2 at 1.96 and 2 at 2.03 Å) and 1 Os at 2.46 Å [OsO₆ octahedron, angles 80 to 102°]", "O1": "2 Os at 1.95 Å and 1 Lu at 2.13 Å", "O2": "2 Os at 2.03 Å (100° apart) and 2 Lu at 2.30 and 2.39 Å", "O3": "4 Lu at 2.22 to 2.27 Å", "O4": "1 Os at 1.96 Å and 3 Lu (1 at 2.19, 1 at 2.35 and 1 at 2.43 Å)"}, "shortest_distances_of_other_pairs_Å": {"Lu–Os": 3.33, "Lu–Lu": 3.45}, "lowest_mixture_of_other_formulas": [{"formula": "LuOsO4", "space_group": "P-1", "share_of_atoms": 0.568, "formation_energy_eV_per_atom": -2.306, "structure_is_by_analogy": true}, {"formula": "Lu2O3", "space_group": "Ia-3", "share_of_atoms": 0.421, "formation_energy_eV_per_atom": -3.86, "structure_is_from": "the Materials Project"}, {"formula": "Os", "share_of_atoms": 0.011}], "energy_above_that_mixture_meV_per_atom": -9}, "structure": {"cell": {"a": 12.229, "b": 5.568, "c": 7.308, "beta": 107.65}, "sites": [["Lu", "2a", 0, 0, 0], ["Lu", "4i", 0.3, 0, 0.14], ["Lu", "4i", 0.3117, 0, 0.6737], ["Os", "4h", 0, 0.2208, 0.5], ["O", "4i", 0.0026, 0, 0.2934], ["O", "4i", 0.4993, 0, 0.3207], ["O", "8j", 0.1524, 0.2522, 0.0714], ["O", "8j", 0.1677, 0.2525, 0.5882]], "relaxed_in": "r²SCAN", "before_relaxation": {"source": "a guess, made by putting other elements into another crystal's structure, and relaxing or resizing it with learned potentials", "space_group": "C2/m", "cell": {"a": 12.193, "b": 5.545, "c": 7.311, "beta": 107.63}, "sites": [["Lu", "2a", 0, 0, 0], ["Lu", "4i", 0.3006, 0, 0.1395], ["Lu", "4i", 0.3118, 0, 0.6734], ["Os", "4h", 0, 0.2186, 0.5], ["O", "4i", 0.0009, 0, 0.2922], ["O", "4i", 0.4991, 0, 0.3195], ["O", "8j", 0.1526, 0.2522, 0.072], ["O", "8j", 0.1677, 0.2548, 0.587]]}}, "notes_on_the_results": {"notes": ["Through its 6 O, Lu1 shares edges with 2 Lu, and corners with 8 Lu (Lu–O–Lu 121 to 126°) and 4 Os. Through its 7 O, Lu2 shares edges with 7 Lu and 2 Os, and corners with 3 Lu. Through its 7 O, Lu3 shares edges with 6 Lu and 2 Os, and corners with 3 Lu and 2 Os. Through its 6 O, Os shares edges with 4 Lu and 2 Os, and corners with 4 Lu.", "The relaxed crystal is itself among the listed phases, one built by analogy with a form of Tm₅Re₂O₁₂.", "Spin–orbit coupling changes the gap by at most a third, and on average narrows the direct gaps by under a third of the least one, so the bands are taken not to be inverted by it. Its band edges weren't searched for again with spin–orbit coupling, so its gap with that may be too wide.", "Without a U, the gap in r²SCAN of a compound with moments on an open d shell can be several times too narrow."]}, "run_times": {"relaxation_and_ground_state": ["The learned potential PET-MAD, first guess at the structure, which DFT may not use (19 atoms): 10 s on 4 vCPUs (AMD EPYC).", "r²SCAN single point, 4 runs (19 atoms): from 27 s (100 k-points, light settings) to 44 s (48 k-points, spin-polarised) on 4 vCPUs (Intel Xeon), summing to 2.5 min.", "r²SCAN single point, 22 runs (spin-polarised): from 8 s (19 atoms, 96 k-points, light settings) to 90 s (38 atoms, 120 k-points) on 16 vCPUs, summing to 13 min.", "r²SCAN relaxation, 8 runs: from 22 s (19 atoms, 100 k-points, 6 steps) to 2.6 min (38 atoms, 90 k-points, spin-polarised, 7 steps) on 16 vCPUs, summing to 6.7 min.", "r²SCAN single point with band energies, 3 runs (38 atoms, spin-polarised): from 22 s (32 k-points, bands at 15 k-points) to 3.0 min (120 k-points, bands at 134 k-points) on 16 vCPUs, summing to 5.7 min.", "r²SCAN+SOC single point with band energies (38 atoms, 32 k-points, bands at 15 k-points): 4.0 min on 16 vCPUs (Intel Xeon).", "Together these used 8.0 vCPU-hours."]}}